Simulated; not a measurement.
{"formula": "Pd4PtAgAu2", "space_group": "P4/mmm", "property": "Bader charges", "method": {"name": "r²SCAN, with Bader's analysis of the density", "program": "our DFT code", "known_error": "In our tests on over 100 crystals, our DFT code's and VASP's mean charges of an element differed by 0.01 e in the median, and by about 0.3 e at most, in perchlorates, where our DFT code's match a calculation with all the electrons."}, "notes": ["Sites are numbered by element in the order of the structure's list, and are given only where an element's atoms differ by 0.05 e or more.", "A Bader charge is not an oxidation state: in a salt it's usually smaller, and in an alloy it also counts how the atoms share the space.", "Our own script averages the atoms' charges, and gives any maximum of the density on a bond between two like atoms of a non-metal or metalloid to those atoms.", "Electrons between the atoms, as in an electride, count as an atom's unless the density has a maximum there.", "The values leave out spin–orbit coupling."], "caution": "The crystal's structure or ground state is in some doubt; see the notes after the results.", "values": {"mean_charges_e": {"Pd": 0.05, "Pt": -0.14, "Ag": 0.23, "Au": -0.14}, "charges_of_unlike_sites_e": {"Au1": -0.21, "Au2": -0.07}, "mean_basin_volumes_Å3": {"Pd": 15.1, "Pt": 17.0, "Ag": 14.8, "Au": 17.2}}, "structure": {"cell": {"a": 4, "c": 7.918}, "sites": [["Pd", "4i", 0, 0.5, 0.2464], ["Pt", "1a", 0, 0, 0], ["Ag", "1d", 0.5, 0.5, 0.5], ["Au", "1b", 0, 0, 0.5], ["Au", "1c", 0.5, 0.5, 0]], "relaxed_in": "r²SCAN", "starting_structure": "a calculated one from the Alexandria database"}, "ground_state": {"method": "r²SCAN", "program": "our DFT code", "energy_above_hull_meV_per_atom": 28, "magnetic_order": "antiferromagnetic", "kind_of_order_is_decided_in_this_method": false}, "notes_on_the_results": {"notes": ["The remaining notes are on the crystal's structure and ground state.", "The magnetic order is undecided, since the lowest states are too close to rank with confidence. DFT often gives a metal weak moments that the real one lacks, so this one's may not be real.", "Spin–orbit coupling takes the ground state's density of states at the Fermi level from 0.82 to 1.00 per eV per atom. So large a change may come from a sharp peak, and is then unreliable.", "The moments vanish in a run with spin–orbit coupling, so the magnetic order that is given may exist only without it."]}, "run_times": {"this_property": ["Our DFT code, r²SCAN single point with Bader charges (16 atoms, 392 k-points, spin-polarised): 38 s on 16 vCPUs (AMD EPYC)."]}}